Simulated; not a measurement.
{"formula": "CsAu", "space_group": "Pm-3m", "property": "relaxed structure and ground state", "method": {"name": "BEEF-vdW", "program": "VASP 6.6.1", "in_general": "The crystal is relaxed with density functional theory in VASP, a plane-wave PAW code, using BEEF-vdW, a nonlocal van der Waals functional that was trained on molecules, solids and surfaces, with spin. DFT starts from a learned potential's guess (PET-MAD or PET-OMat) where that lies near the starting structure, and from the starting structure too where the guess goes far. A few collinear magnetic orders are tried wherever a moment survives, and the relaxation keeps the starting symmetry unless such an order lowers it. All this is at 0 K, for perfectly ordered crystals, without zero-point energy, spin–orbit coupling or a Hubbard U. VASP gives the energies, forces and stresses, and our own optimiser moves the atoms and the cell, with the stress corrected for the finite cutoff."}, "structure": {"cell": {"a": 4.492}, "sites": [["Cs", "1a", 0, 0, 0], ["Au", "1b", 0.5, 0.5, 0.5]], "relaxed_in": "BEEF-vdW", "starting_structure": "a measured one from the Crystallography Open Database", "before_relaxation": {"space_group": "Pm-3m", "cell": {"a": 4.258}, "sites": [["Cs", "1a", 0, 0, 0], ["Au", "1b", 0.5, 0.5, 0.5]]}}, "values": {"volume_Å3_per_atom": 45.31, "density_g_per_cm3": 6.04, "formation_energy_eV_per_atom": -0.52, "band_gap_eV": 1.31, "least_direct_gap_eV": 2.04, "magnetic_order": "none"}, "measured": ["Measured at 293 K: a = 4.258 Å (Zachwieja, Zeitschrift für anorganische und allgemeine Chemie 619, 1095, 1993; COD 1517937). The relaxed volume is 17.4% larger."], "notes_on_the_results": {"notes": ["Relaxed CsAu: space group Pm-3m, 2 atoms in the primitive cell, 45.31 Å³ per atom, 6.04 g/cm³", "Neighbours: Cs has 8 Au at 3.89 Å and 6 Cs at 4.49 Å. Au has 8 Cs at 3.89 Å [cube].", "Formation energy: −0.520 eV per atom, from bcc Cs (space group Im-3m) and fcc Au (space group Fm-3m).", "Magnetism: no moments survive from a start with parallel spins.", "Band gap (BEEF-vdW): 1.31 eV, indirect, from R to X. The least direct gap is 2.04 eV, at R."]}, "run_times": {"this_calculation": ["VASP, BEEF-vdW single point (2 atoms, 54 k-points, spin-polarised, light settings): 17 s on 16 vCPUs (AMD EPYC).", "The learned potential PET-OMat, finite-difference Hessian to precondition DFT's relaxation, 2 runs (2 atoms): 9 s each on 4 vCPUs (AMD EPYC).", "VASP, BEEF-vdW relaxation, 2 runs (2 atoms): 49 s (54 k-points, 5 steps) and 58 s (256 k-points, 3 steps) on 16 vCPUs.", "VASP, BEEF-vdW single point with band energies (2 atoms, 5×5×5 k-mesh, bands at 88 k-points): 40 s on 16 vCPUs (AMD EPYC).", "Together these used 45 vCPU-minutes."]}}